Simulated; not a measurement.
{"formula": "ScInW2O8", "space_group": "P-3m1", "property": "effective masses", "method": {"name": "r²SCAN+U without spin–orbit coupling or phonons, as the bare bands' conductivity masses, averaged over each edge's carriers at 300 K", "program": "The DFT code and BoltzTraP2 26.3.1"}, "notes": ["A carrier's mass is the harmonic mean over directions.", "The distance to the next band is the least at one k-point, among the states within 0.1 eV of the edge.", "Spin–orbit coupling on its heavy atoms can change the masses markedly.", "Values are capped at 50 mₑ. A heavier mass is only rough, and the interpolation's noise can make it far too light.", "The remaining notes are on the crystal's structure and ground state.", "In our tests on oxides, the gap in r²SCAN with a U missed measured ones by 0.5 eV on average, and was about as often too wide as too narrow."], "caution": "Some of these results are doubtful; see the notes after them.", "values": {"electron_mass_mₑ": 1.4, "electron_masses_by_direction_mₑ": {"in the ab plane": 0.99, "along c": 7.9}, "electron_density_of_states_mass_mₑ": 2.9, "effective_density_of_conduction_states_at_300_K_per_cm3": 1.2e+20, "conduction_bottom_at": "Γ", "distance_to_the_next_conduction_band_eV": 0.0, "hole_mass_mₑ": 5.1, "hole_masses_by_direction_mₑ": {"in the ab plane": "over 50", "along c": 1.8}, "hole_density_of_states_mass_mₑ": 12, "effective_density_of_valence_states_at_300_K_per_cm3": 1.1e+21, "valence_top_at": "H", "distance_to_the_next_valence_band_eV": 0.98}, "structure": {"cell": {"a": 5.839, "c": 7.306}, "sites": [["Sc", "1a", 0, 0, 0], ["In", "1b", 0, 0, 0.5], ["W", "2d", "1/3", "2/3", 0.2492], ["O", "2d", "1/3", "2/3", 0.4872], ["O", "6i", 0.1653, 0.8347, 0.1712]], "relaxed_in": "r²SCAN+U (U = 3 eV on W)", "starting_structure": "a calculated one from the Open Quantum Materials Database"}, "ground_state": {"method": "r²SCAN+U", "program": "dft", "energy_above_hull_meV_per_atom": 103, "magnetic_order": "none"}, "notes_on_the_results": {"notes": ["Two bands meet at the conduction bottom, to within 5 meV.", "Holes, whose edge lies at H: 64 mₑ in the ab plane and 1.80 along c, with a harmonic mean of 5.12. Their density-of-states mass, with all bands and valleys, is 12.1 mₑ. At the edge's own wavevector, the next band lies 1.30 eV lower. Among the states within 0.1 eV of the edge, that vertical distance falls to about 0.98 eV."], "on_the_method": {"known_error": "We have no test on bands as narrow as its holes', whose masses depend strongly on the functional and the U, and whose real carriers often hop as small polarons."}}, "run_times": {"this_property": ["r²SCAN+U single point with band energies, 2 runs (12 atoms, 240 k-points): 9 s (bands at 38 k-points) and 11 s (bands at 1 k-point) on 4 vCPUs (AMD EPYC).", "r²SCAN+U single point with band energies, 4 runs (12 atoms, 240 k-points): from 9 s (bands at 203 k-points) to 17 s (bands at 320 k-points) on 16 vCPUs (AMD EPYC), summing to 49 s.", "BoltzTraP2, band interpolation and Boltzmann transport (12 atoms, 3 bands, 428 irreducible k-points): 3 s on 4 vCPUs (Intel Xeon).", "Together these used 15 vCPU-minutes."]}}